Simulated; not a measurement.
{"formula": "SiAs2", "space_group": "Pa-3", "property": "relaxed structure and formation energy", "method": {"name": "r²SCAN", "program": "dft", "known_error": "On compounds other than oxides and halides in our tests, it missed measured formation enthalpies by 0.06 eV per atom and volumes by 1.6% on average. Its competing phases and elements may have used any of our builds. Put on one zero, their energies agreed within 0.13 meV per atom in nine of ten, but about one magnetic run in fifty ended in another state."}, "notes": ["A learned potential took the relaxation's first steps, and DFT finished it. No distortion of lower symmetry was looked for, except any that an order of spins or orbitals brings, so the crystal may be unstable against one.", "The hull is built from a list of measured and predicted phases of these elements, in the same method. Most of those were relaxed by a learned potential and then loosely by DFT, which in a few left the potential's cell as it was.", "The states at the Fermi level are averaged over about 0.1 eV.", "A real form can lie above another if it is made at high pressure or temperature. DFT can also misrank two forms, as r²SCAN puts rutile above anatase, and hcp Co above bcc."], "values": {"formation_energy_eV_per_atom": 0.033, "energy_above_hull_meV_per_atom": 146, "cohesive_energy_eV_per_atom": 3.44, "band_gap_eV": 0.0, "states_at_fermi_level_per_eV_per_atom": 0.15, "unenhanced_sommerfeld_coefficient_mJ_per_K2_per_mol_of_atoms": 0.35, "density_g_per_cm3": 5.32, "volume_Å3_per_atom": 18.5, "magnetic_order": "none", "dimensions_of_bonding": 3, "is_polar": false, "nearest_neighbours_Å": {"As–As": 2.4, "Si–As": 2.53}, "neighbours": {"Si": "6 As at 2.53 Å [SiAs₆ octahedron, angles 86 to 94°]", "As": "1 As at 2.40 Å and 3 Si at 2.53 Å"}, "lowest_mixture_of_other_formulas": [{"formula": "SiAs", "space_group": "Cmc2_1", "share_of_atoms": 0.667, "formation_energy_eV_per_atom": -0.124, "structure_is_by_analogy": true}, {"formula": "As", "share_of_atoms": 0.333}], "energy_above_that_mixture_meV_per_atom": 116}, "measured": ["Measured on SiAs2 (Pbam): density 4.3 g/cm³.", "Measured on SiAs2 (Pbam): formation enthalpy -11.1 kJ/mol (298 K, direct synthesis drop calorimetry).", "Measured: volume 18.21 Å³/atom (diffraction)."], "structure": {"cell": {"a": 6.055}, "sites": [["Si", "4a", 0, 0, 0], ["As", "8c", 0.3853, 0.3853, 0.3853]], "relaxed_in": "r²SCAN", "before_relaxation": {"source": "a calculated one from the Materials Project", "space_group": "Pa-3", "cell": {"a": 6.104}, "sites": [["Si", "4a", 0, 0, 0], ["As", "8c", 0.3843, 0.3843, 0.3843]]}}, "notes_on_the_results": {"notes": ["Through its 6 As, Si shares corners with 12 Si (Si–As–Si 115°).", "The formation energy is relative to diamond Si and black As (not its usual form).", "The crystal lies 146 meV per atom above another structure of this formula, one from the Materials Project in space group Pbam, whose strongest bonds, judged by their lengths, form layers. That structure has a formation energy of −0.113 eV per atom and 24.8 Å³ per atom, and is listed with 24 atoms in its primitive cell. On its own mesh of k-points, that structure's gap is 1.4 eV in r²SCAN. The Materials Project or the COD lists a sample in that space group.", "The relaxed crystal is itself among the listed phases, one from the Materials Project, and the Materials Project or the COD lists a sample in its space group.", "No moments survive from a start with parallel spins.", "Its electrons could fill whole bands, but these overlap the next by at least 0.73 eV."]}, "run_times": {"relaxation_and_ground_state": ["r²SCAN single point, 4 runs (12 atoms): from 6 s (128 k-points, light settings) to 17 s (432 k-points) on 4 vCPUs (AMD EPYC), summing to 41 s.", "r²SCAN relaxation (12 atoms, 250 k-points, 5 steps): 6 s on 16 vCPUs (AMD EPYC).", "r²SCAN single point with band energies (12 atoms, 250 k-points, bands at 69 k-points): 8 s on 16 vCPUs (AMD EPYC).", "Together these used 6.5 vCPU-minutes."]}}